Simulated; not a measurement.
{"formula": "KLiTiSe3", "space_group": "C2/c", "property": "electric field gradients and quadrupole couplings", "method": {"name": "r²SCAN+rVV10", "program": "dft", "known_error": "In our tests on 74 crystals, 83 quadrupole couplings of various elements lay typically 10% from the measured ones, and within 25% four times in five, though small ones can be far off."}, "notes": ["The gradients are for atoms at rest. Vzz is the tensor's principal value of largest size. A coupling is the size of eQVzz/h, for the isotope's tabulated quadrupole moment Q (Stone, IAEA, INDC(NDS)-0833, 2021). A site's number counts its element's sites in the structure's order."], "caution": "Some of these results are doubtful; see the notes after them.", "values": {"sites": {"K": {"Vzz_1e21_V_per_m2": 0.87, "asymmetry": 0.9, "isotope": "39K", "quadrupole_coupling_size_MHz": 1.26, "highest_NQR_line_MHz": 0.711}, "Li": {"Vzz_1e21_V_per_m2": 0.046, "asymmetry": 0.19, "isotope": "7Li", "quadrupole_coupling_size_MHz": 0.045, "highest_NQR_line_MHz": 0.022}, "Ti": {"Vzz_1e21_V_per_m2": -1.58, "asymmetry": 0.79, "Vzz_axis": "along b (towards a neighbouring Se)", "isotope": "49Ti", "quadrupole_coupling_size_MHz": 9.41, "highest_NQR_line_MHz": 1.88}, "Se1": {"Vzz_1e21_V_per_m2": 1.75, "asymmetry": 0.44}, "Se2": {"Vzz_1e21_V_per_m2": -4.62, "asymmetry": 0.45}}}, "structure": {"cell": {"a": 6.908, "b": 13.101, "c": 6.748, "beta": 102.41}, "sites": [["K", "4e", 0, 0.2473, 0.25], ["Li", "4e", 0, 0.9283, 0.25], ["Ti", "4e", 0, 0.5569, 0.25], ["Se", "4e", 0, 0.7351, 0.25], ["Se", "8f", 0.2415, 0.4617, 0.5067]], "relaxed_in": "r²SCAN+rVV10", "starting_structure": "a calculated one, made by putting other elements into a structure from the Materials Project or the Crystallography Open Database and relaxing it with the learned potential PET-OMat"}, "ground_state": {"method": "r²SCAN+rVV10", "program": "dft", "energy_above_hull_meV_per_atom": 17, "magnetic_order": "none"}, "notes_on_the_results": {"notes": ["Where the asymmetry is near 1, Vzz's sign and axis say little.", "The remaining notes are on the crystal's structure and ground state.", "At its size, the gap in r²SCAN+rVV10 is typically 20 to 40% too narrow, by our tests, and can be under half the real one."]}, "run_times": {"this_property": ["r²SCAN+rVV10 single point with electric field gradients (12 atoms, 135 k-points): 9 s on 16 vCPUs (AMD EPYC)."]}}